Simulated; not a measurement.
{"series": "TiBr4* + H* → TiBr3* + HBr* on γ-TiAl(110)", "what_changes": "the layer that covers the face", "about": "These values are gathered from the members' own records, and the series may have further members that aren't given here. A pair of members is compared in the methods that have both. The methods disagree on it if two put it in opposite orders, each by more than any stated margin, and it's otherwise too close to tell if one is within that margin. Signs are counted likewise. A percentage is null where the mean size is within the margin. Agreement between methods doesn't show that they're right.", "quantities": [{"quantity": "the top above the reactants, in eV", "methods_and_checks": ["Plane-wave PAW DFT. rev-vdW-DF2 made the structures and vibrations, from starts that learned potentials proposed, and r²SCAN+rVV10, optB88-vdW and RPBE are single points on those structures. optB88-vdW is close kin to rev-vdW-DF2, so their agreement shows little. RPBE has no dispersion, so it binds large fragments too weakly, to the slab and to each other. A star marks what is adsorbed. Energies are electronic, with no zero-point energy unless they say so. PET-MAD ran with D3 dispersion. A covered cell keeps its whole layer, and no barrier to getting through that is counted. Against 15 barriers of small molecules on Ru, Rh, Ir and NiAl, derived from measurements (three are those of functionals that match molecular beams, one of them RPBE), the mean absolute error was 0.41 eV (46% of the mean size) in rev-vdW-DF2, 0.50 (55%) in r²SCAN+rVV10, 0.35 (39%) in optB88-vdW and 0.16 (18%) in RPBE. On average rev-vdW-DF2 put the 7 from the gas 0.56 eV (77%) too low, the 5 splittings on the surface 0.29 eV (31%) too low and the 3 recombinations 0.28 eV (22%) too high. In rev-vdW-DF2, 29 differences between them of over 0.2 eV (0.87 on average) were 58% off, and 86% had the right sign. So rev-vdW-DF2 missed our pass mark (0.2 eV and 25%, with differences under 50% off and 85% right in sign). RPBE met it. Trends between faces are barely tested. No measured case had a halogen, a precursor or a large ligand, or was on Mo or a silicide. That check is of clean faces. Among spectators only two values were checked, water's binding among O on Ru and CO's barrier to burning among O on Rh (with 0.44 of a layer, against the measured 0.5), and the mean absolute error was 0.18 eV (20% of the mean size) in rev-vdW-DF2, 0.33 (37%) in r²SCAN+rVV10, 0.18 (21%) in optB88-vdW and 0.27 (30%) in RPBE. These are too few for a pass."], "members": [{"member": "none", "note": "On the lowest proposed path DFT couldn't converge this step's saddle, so the barrier is only an estimate, which may be too high or too low.", "rev-vdW-DF2": 2.02, "r²SCAN+rVV10": 2.18, "optB88-vdW": 2.05, "RPBE": 1.78}, {"member": "H*, 12 in the cell, or 8.8 a nm²", "note": "On the lowest proposed path DFT couldn't converge this step's saddle, so the barrier is only an estimate, which may be too high or too low. Its own record lists doubts. ", "rev-vdW-DF2": 2.56, "r²SCAN+rVV10": 2.81, "optB88-vdW": 2.55, "RPBE": 2.4}], "agreement": {"margin": 0.05, "all methods but RPBE": {"on_each_member's_sign": {"agree": 2, "disagree": 0}, "on_each_pair's_order": {"agree": 1, "disagree": 0}}, "all methods": {"on_each_member's_sign": {"agree": 2, "disagree": 0}, "on_each_pair's_order": {"agree": 1, "disagree": 0}}, "r²SCAN+rVV10 against rev-vdW-DF2": {"on_each_member's_sign": {"agree": 2, "disagree": 0}, "on_each_pair's_order": {"agree": 1, "disagree": 0}, "mean_difference": 0.205, "mean_absolute_difference_as_percent_of_the_mean_size": 9.0, "mean_absolute_difference_in_changes_between_members_as_percent_of_their_mean_size": 16.7}, "optB88-vdW against rev-vdW-DF2": {"on_each_member's_sign": {"agree": 2, "disagree": 0}, "on_each_pair's_order": {"agree": 1, "disagree": 0}, "mean_difference": 0.01, "mean_absolute_difference_as_percent_of_the_mean_size": 0.9, "mean_absolute_difference_in_changes_between_members_as_percent_of_their_mean_size": 7.4}, "RPBE against rev-vdW-DF2": {"on_each_member's_sign": {"agree": 2, "disagree": 0}, "on_each_pair's_order": {"agree": 1, "disagree": 0}, "mean_difference": -0.2, "mean_absolute_difference_as_percent_of_the_mean_size": 8.7, "mean_absolute_difference_in_changes_between_members_as_percent_of_their_mean_size": 14.8}}}]}